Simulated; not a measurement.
{"formula": "LiBrCl4", "space_group": "P-1", "property": "band gap", "method": {"name": "HSE06, without phonons or spin–orbit coupling, but for the values that name the coupling", "program": "dft", "known_error": "In our tests on 150 semiconductors to which it gave 1 to 4 eV, HSE06 missed the measured gap by 0.3 eV on average, and was up to about 1 eV too narrow in ionic ones."}, "notes": ["HSE06's band edges were sought on its k-mesh, at points where the ground state's bands lie at or near their edges, and where its own levels pointed to a narrower gap. So a place that symmetry doesn't fix is usually taken from those bands, and is only rough.", "Coordinates of k are in the reciprocal axes of the conventional cell."], "caution": "The crystal's structure or ground state is in some doubt; see the notes after the results.", "structure": {"cell": {"a": 5.922, "b": 7.706, "c": 7.875, "alpha": 87.71, "beta": 112.73, "gamma": 114.71}, "sites": [["Li", "2i", 0.2261, 0.1923, -0.044], ["Br", "2i", 0.139, 0.8425, 0.6226], ["Cl", "2i", 0.1516, 0.8635, -0.0507], ["Cl", "2i", 0.1667, 0.8415, 0.3412], ["Cl", "2i", 0.5623, 0.4067, 0.8119], ["Cl", "2i", 0.3964, 0.605, 0.728]], "relaxed_in": "r²SCAN+rVV10", "starting_structure": "a calculated one from the Alexandria database"}, "values": {"band_gap_eV": 3.23, "gap_type": "indirect", "valence_top_at": "zone-boundary point k = (0, 0, 0.5)", "conduction_bottom_at": "near k = (−0.12, 0.3, 0.49)", "least_direct_gap_eV": 3.26, "least_direct_gap_at": "zone-boundary point k = (0.5, 0, −0.5)", "band_gap_with_spin_orbit_eV": 3.21}, "ground_state": {"method": "r²SCAN+rVV10", "program": "dft", "energy_above_hull_meV_per_atom": 60, "band_gap_eV": 2.29, "magnetic_order": "none"}, "notes_on_the_results": {"notes": ["At their nearest, the two edges' k-points lie 0.25 Å⁻¹ apart.", "The gap with spin–orbit coupling is HSE06's, less the 0.02 eV that the coupling takes from the gap in r²SCAN on this structure.", "The remaining notes are on the crystal's structure and ground state.", "The crystal's relaxation moved far from the starting structure."]}, "run_times": {"this_property": ["HSE06 single point with band energies (12 atoms, 36 k-points, bands at 8 k-points): 13 s on 16 vCPUs (Intel Xeon).", "r²SCAN single point (12 atoms, 36 k-points): 15 s on 4 vCPUs (Intel Xeon).", "r²SCAN single point (12 atoms, 144 k-points): 9 s on 16 vCPUs (Intel Xeon).", "r²SCAN single point with band energies, 3 runs (12 atoms, 36 k-points): from 4 s (bands at 84 k-points) to 13 s (bands at 154 k-points) on 16 vCPUs, summing to 26 s.", "r²SCAN+SOC single point with band energies (12 atoms, 36 k-points, with a search for the band edges over many further k-points): 38 s on 16 vCPUs (Intel Xeon).", "Together these used 24 vCPU-minutes.", "Of these, the runs added for a study of the band edges with spin–orbit coupling (methods run: r²SCAN, r²SCAN+SOC) used 20 vCPU-minutes.", "A calculation may also rest on runs that weren't added for it."]}}